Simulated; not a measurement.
{"formula": "NaBS2O8", "space_group": "P2/c", "property": "elastic stiffness", "method": {"name": "r²SCAN, from the stresses under strains of about 1% with the atoms relaxed, at 0 K", "program": "dft", "known_error": "In our tests of r²SCAN on semiconductors and insulators without moments, the bulk modulus was typically 6% from the measured one (167 crystals), and the shear modulus 4%, mostly too high (57)."}, "notes": ["The constants are the independent ones, in Voigt's notation, with x along a and y in the plane of a and b.", "The first three moduli are a polycrystal's, as Hill's means of Reuss's and Voigt's bounds, and they give the sound speeds and the Debye temperature. The hydrostatic bulk modulus is a single crystal's, in the limit of zero pressure. The minimum conductivity is Cahill's estimate of what vibrations alone would carry in the same solid fully disordered, at high temperature, and isn't the crystal's.", "An elastically stable crystal can still have unstable vibrations.", "The remaining notes are on the crystal's structure and ground state.", "The gap in r²SCAN is typically 20 to 30% too narrow, by our tests."], "caution": "Some of these results are doubtful; see the notes after them.", "values": {"bulk_modulus_GPa": 32.8, "shear_modulus_GPa": 16.6, "young_modulus_GPa": 42.5, "poisson_ratio": 0.28, "elastically_stable": true, "elastic_constants_GPa": {"C11": 34.3, "C12": 22.8, "C13": 27.5, "C22": 50.1, "C23": 13.1, "C33": 111, "C44": 18.6, "C55": 22.8, "C66": 13.6, "C15": -3.6, "C25": 5.6, "C35": -27.3, "C46": 2.6}, "density_g_per_cm3": 2.46, "hydrostatic_bulk_modulus_GPa": 29.7, "bulk_modulus_bounds_GPa": [29.7, 35.8], "shear_modulus_bounds_GPa": [13.3, 19.8], "universal_anisotropy_index": 2.6, "bulk_over_shear_modulus": 1.98, "young_moduli_along_x_y_z_GPa": [19.6, 31.9, 61.7], "linear_compressibilities_along_x_y_z_per_TPa": [20.4, 8.78, 4.54], "longitudinal_sound_speed_km_per_s": 4.73, "transverse_sound_speed_km_per_s": 2.6, "mean_sound_speed_km_per_s": 2.89, "debye_temperature_K": 369, "minimum_lattice_thermal_conductivity_W_per_m_K": 1.0}, "structure": {"cell": {"a": 5.513, "b": 7.535, "c": 7.77, "beta": 108.78}, "sites": [["Na", "2e", 0, 0.066, 0.25], ["B", "2f", 0.5, 0.5457, 0.25], ["S", "4g", 0.3685, 0.2746, 0.0051], ["O", "4g", 0.1628, 0.1535, 0.9927], ["O", "4g", 0.3224, 0.4422, 0.1038], ["O", "4g", 0.3257, 0.3406, 0.8111], ["O", "4g", 0.3747, 0.2121, 0.4131]], "relaxed_in": "r²SCAN", "starting_structure": "a calculated one from the Materials Project"}, "ground_state": {"method": "r²SCAN", "program": "dft", "energy_above_hull_meV_per_atom": 0, "magnetic_order": "none"}, "notes_on_the_results": {"notes": ["The crystal is so anisotropic that its polycrystal's shear modulus, and what follows from that, is only a rough guide."]}, "run_times": {"this_property": ["r²SCAN relaxation in a fixed cell for the elastic constants, 9 runs (24 atoms, 60 k-points): from 12 s (1 step) to 32 s (8 steps) on 16 vCPUs (AMD EPYC), summing to 3.7 min."]}}